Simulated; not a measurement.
{"formula": "C5H12ClN3O2", "space_group": "P2_1", "property": "electric field gradients and quadrupole couplings", "method": {"name": "r²SCAN+rVV10", "program": "dft", "known_error": "In our tests on 74 crystals, 83 quadrupole couplings of various elements lay typically 10% from the measured ones, and within 25% four times in five, though small ones can be far off."}, "notes": ["The gradients are for atoms at rest. Vzz is the tensor's principal value of largest size. A coupling is the size of eQVzz/h, for the isotope's tabulated quadrupole moment Q (Stone, IAEA, INDC(NDS)-0833, 2021). A site's number counts its element's sites in the structure's order.", "Our tests had no ²H, and no ¹⁴N in a molecule. Where water or a CH₃, NH₃ or NH₄ group turns, a measured coupling is an average, and can be far smaller.", "The remaining notes are on the crystal's structure and ground state.", "In a crystal of molecules, the gap in r²SCAN+rVV10 was typically 35 to 45% narrower than by G₀W₀ in our tests."], "caution": "Some of these results are doubtful; see the notes after them.", "structure": {"cell": {"a": 7.664, "b": 4.85, "c": 10.473, "beta": 96.72}, "sites": [["C", "2a", 0.0612, 0, 0.2958], ["C", "2a", 0.0867, 0.3429, 0.6518], ["C", "2a", 0.1008, 0.8785, 0.1681], ["C", "2a", 0.2432, 0.0392, 0.1109], ["C", "2a", 0.2809, 0.931, 0.9815], ["H", "2a", -0.0207, 0.8853, 0.1025], ["H", "2a", 0.0271, 0.218, 0.2857], ["H", "2a", 0.1396, 0.6629, 0.1824], ["H", "2a", 0.18, 1.0104, 0.4863], ["H", "2a", 0.2112, 0.2588, 0.1026], ["H", "2a", 0.2535, 0.6731, 0.6797], ["H", "2a", 0.282, 0.794, 0.3919], ["H", "2a", 0.308, 0.1358, 0.3809], ["H", "2a", 0.343, 0.3739, 0.6226], ["H", "2a", 0.3686, 0.0278, 0.1732], ["H", "2a", 0.3918, 0.0565, 0.8232], ["H", "2a", 0.3468, 0.3209, 0.9286], ["O", "2a", 0.0614, 0.1016, 0.6137], ["O", "2a", 0.2587, 0.6859, 0.9506], ["N", "2a", 0.2177, 0.9817, 0.3949], ["N", "2a", 0.2369, 0.4766, 0.6486], ["N", "2a", 0.3451, 0.1175, 0.9056], ["Cl", "2a", 0.4705, 0.4783, 0.3577]], "relaxed_in": "r²SCAN+rVV10", "starting_structure": "a measured one from the Crystallography Open Database"}, "values": {"sites": {"C1": {"Vzz_1e21_V_per_m2": 3.46, "asymmetry": 0.36}, "C2": {"Vzz_1e21_V_per_m2": 3.8, "asymmetry": 0.34}, "C3": {"Vzz_1e21_V_per_m2": 1.3, "asymmetry": 0.9}, "C4": {"Vzz_1e21_V_per_m2": 0.59, "asymmetry": 0.74}, "C5": {"Vzz_1e21_V_per_m2": 3.91, "asymmetry": 0.36}, "H1": {"Vzz_1e21_V_per_m2": 2.7, "asymmetry": 0.05, "isotope": "2H", "quadrupole_coupling_size_MHz": 0.186, "highest_NQR_line_MHz": 0.142}, "H2": {"Vzz_1e21_V_per_m2": 2.55, "asymmetry": 0.06, "isotope": "2H", "quadrupole_coupling_size_MHz": 0.176, "highest_NQR_line_MHz": 0.135}, "H3": {"Vzz_1e21_V_per_m2": 2.75, "asymmetry": 0.02, "isotope": "2H", "quadrupole_coupling_size_MHz": 0.19, "highest_NQR_line_MHz": 0.143}, "H4": {"Vzz_1e21_V_per_m2": 2.39, "asymmetry": 0.03, "isotope": "2H", "quadrupole_coupling_size_MHz": 0.165, "highest_NQR_line_MHz": 0.125}, "H5": {"Vzz_1e21_V_per_m2": 2.68, "asymmetry": 0.06, "isotope": "2H", "quadrupole_coupling_size_MHz": 0.185, "highest_NQR_line_MHz": 0.142}, "H6": {"Vzz_1e21_V_per_m2": 3.59, "asymmetry": 0.15, "isotope": "2H", "quadrupole_coupling_size_MHz": 0.248, "highest_NQR_line_MHz": 0.196}, "H7": {"Vzz_1e21_V_per_m2": 2.66, "asymmetry": 0.04, "isotope": "2H", "quadrupole_coupling_size_MHz": 0.184, "highest_NQR_line_MHz": 0.14}, "H8": {"Vzz_1e21_V_per_m2": 2.53, "asymmetry": 0.02, "isotope": "2H", "quadrupole_coupling_size_MHz": 0.175, "highest_NQR_line_MHz": 0.132}, "H9": {"Vzz_1e21_V_per_m2": 3.33, "asymmetry": 0.16, "isotope": "2H", "quadrupole_coupling_size_MHz": 0.23, "highest_NQR_line_MHz": 0.182}, "H10": {"Vzz_1e21_V_per_m2": 2.68, "asymmetry": 0.06, "isotope": "2H", "quadrupole_coupling_size_MHz": 0.185, "highest_NQR_line_MHz": 0.142}, "H11": {"Vzz_1e21_V_per_m2": 3.33, "asymmetry": 0.16, "isotope": "2H", "quadrupole_coupling_size_MHz": 0.23, "highest_NQR_line_MHz": 0.182}, "H12": {"Vzz_1e21_V_per_m2": 3.28, "asymmetry": 0.18, "isotope": "2H", "quadrupole_coupling_size_MHz": 0.227, "highest_NQR_line_MHz": 0.18}, "O1": {"Vzz_1e21_V_per_m2": -13.2, "asymmetry": 0.52, "isotope": "17O", "quadrupole_coupling_size_MHz": 8.18, "highest_NQR_line_MHz": 2.34}, "O2": {"Vzz_1e21_V_per_m2": -14.2, "asymmetry": 0.4, "isotope": "17O", "quadrupole_coupling_size_MHz": 8.77, "highest_NQR_line_MHz": 2.56}, "N1": {"Vzz_1e21_V_per_m2": 2.63, "asymmetry": 0.16, "isotope": "14N", "quadrupole_coupling_size_MHz": 1.3, "highest_NQR_line_MHz": 1.03}, "N2": {"Vzz_1e21_V_per_m2": -6.23, "asymmetry": 0.22, "isotope": "14N", "quadrupole_coupling_size_MHz": 3.08, "highest_NQR_line_MHz": 2.48}, "N3": {"Vzz_1e21_V_per_m2": -6.56, "asymmetry": 0.24, "isotope": "14N", "quadrupole_coupling_size_MHz": 3.24, "highest_NQR_line_MHz": 2.63}, "Cl": {"Vzz_1e21_V_per_m2": -3.07, "asymmetry": 0.46, "Vzz_axis": "at 89° to the line to its nearest atom, an H", "isotope": "35Cl", "quadrupole_coupling_size_MHz": 6.07, "highest_NQR_line_MHz": 3.14}}}, "ground_state": {"method": "r²SCAN+rVV10", "program": "dft", "energy_above_hull_meV_per_atom": 89, "magnetic_order": "none"}, "notes_on_the_results": {"notes": ["By Löwdin's projections, Cl's p orbital along the axis of Vzz holds 1.95 electrons, and the two across it 1.87 each on average. These counts move charge from anions to cations, so they compare only between sites with like neighbours, and to about 0.03 electron. In our tests an imbalance of under 0.2 electron followed the gradient poorly.", "Where the asymmetry is near 1, Vzz's sign and axis say little.", "The remaining notes are on the crystal's structure and ground state.", "Its volume ends 5% smaller than in the measured structure from which it began. The calculation leaves out thermal and zero-point expansion."]}, "run_times": {"this_property": ["r²SCAN+rVV10 single point with electric field gradients (46 atoms, 96 k-points): 15 s on 16 vCPUs (AMD EPYC).", "r²SCAN+rVV10 single point (46 atoms, 96 k-points): 25 s on 16 vCPUs (AMD EPYC).", "Together these used 11 vCPU-minutes."]}}